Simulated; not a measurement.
{"reaction": "LaI2 → LaI + I", "what": "Loss of I from lanthanum diiodide as a radical, in the gas", "about": "Each species is calculated as one uncharged molecule in vacuum, in its lowest form found, whatever its form in a real solid, liquid or vapour. Molecules are chosen to fill series, and some have never been made.", "series": ["Loss of I from MI2 as a radical, in the gas", "Loss of X from LaX2 as a radical, in the gas", "Loss of I from LaIₙ as a radical, in the gas"], "method": {"program": "The DFT code, in Gaussian basis sets, with all electrons and scalar relativity (X2C).", "structures": "Shapes, conformers and spins were searched with the learned potential OrbMol-v2. The lowest few of each spin were then relaxed in PBE0-D3(BJ), which also gave the harmonic vibrations. That used x2c-TZVPPall on C and H, and the energies' basis on other atoms.", "energies": "Single points on those structures, each with a search for lower electronic states, in x2c-TZVPPall (quadruple zeta from K on) with added diffuse functions, and with no counterpoise correction. Open shells are unrestricted, and so is a singlet where that lowers it. Each species has the spin that is lowest in ωB97M-V, which is the main method. ωB97M(2) is a double hybrid. Its second-order term can fail badly for a partly filled d shell, above all in the first row.", "CCSD(T)": "On restricted Hartree–Fock orbitals, in x2c-TZVPPall, plus MP2's change on going to x2c-QZVPPall with added diffuse functions. Hf to Hg instead have cc-pwCVTZ-PP and cc-pwCVQZ-PP, with core potentials. The valence is correlated, with any shells just under it, and the rest is frozen. It isn't extrapolated to a complete basis.", "thermal_terms": "An ideal gas at 1 bar, of rigid rotors with PBE0-D3(BJ)'s unscaled harmonic vibrations. The entropy of modes under about 100 cm⁻¹ is damped by Grimme's formula. Only one conformer counts, so entropies and free energies of floppy molecules are rough. All the methods share these terms, and the spin–orbit shift.", "charges_and_bond_orders": "Intrinsic charges and spin populations come from the DFT code's own form of intrinsic atomic orbitals, and bond orders are Wiberg–Mayer indices in similar orbitals.", "spin_orbit_coupling": "Its shift is that of self-consistent two-component PBE0, in a triple-zeta basis with spin–orbit core potentials on heavy atoms. A light degenerate radical has its first-order lowering instead, and a free F, Cl or Br atom has its hydride's shift plus that lowering (an atom's from the DFT code's built-in PBE atom)."}, "check_against_measurements": "This reaction counts as unchecked, as the check had too few cases like it. On 30 measured transition metals' bond enthalpies (nearly all to F, Cl or methyl, and none of them to Zr or Hf), ωB97M-V is off by a mean of 18 kJ/mol (4.8%), and passes the marks that were set beforehand.", "check_of_the_search": "Of 139 random reactions that were searched again, with 2.5 times the effort and other random starts, 0 of 263 species and 2 of 32 saddles came out over 4 kJ/mol lower. The largest fall in a barrier was 41 kJ/mol (13%). The reaction enthalpies moved by a mean of 0.1 kJ/mol (0.04%). That leaves out 1 whose repeat hadn't ended.", "doubts": ["Some of these results are doubtful; see the notes after them."], "products_less_reactants": {"enthalpy_at_298_K_kJ_per_mol": {"ωB97M-V": 357.2, "PBE0-D3(BJ)": 370.1, "r²SCAN-D4": 369.1, "ωB97M(2)": 367.9, "CCSD(T)": 355.1}, "agreement": "The 5 values agree on its sign. They span 15 kJ/mol, or 4% of ωB97M-V's.", "its_parts_kJ_per_mol": {"ωB97M-V electronic energy": 392.7, "spin–orbit shift": -35.3, "PBE0-D3(BJ) zero-point energy": -1.2, "heating to 298 K": 1.1}, "PBE0-D3(BJ)_entropy_at_298_K_J_per_mol_K": 104, "ωB97M-V_Gibbs_energy_at_1_bar_kJ_per_mol": {"298 K": 326, "500 K": 304, "700 K": 282}, "D3(BJ)_dispersion's_part_of_PBE0's_value_kJ_per_mol": 6.3}, "the_broken_bond_in_PBE0-D3(BJ)": {"ligand": "I", "distances_Å": {"La–I": 2.929}, "bond_order": 1.17, "relaxed_force_constant_N_per_m": 118, "ligand's_intrinsic_charge_e": -0.3, "ligand's_Bader_charge_e": -0.65, "electronic_energy_to_part_the_unrelaxed_fragments_kJ_per_mol": 404, "their_relaxation_afterwards_kJ_per_mol": {"the rest": 0, "the ligand": 0}}, "ceilings_on_the_rate": {"method": "A rough ceiling, as no path was searched: the equilibrium constant, times the rate at which the two products would rejoin if every collision of hard spheres 5 Å across did so, and at most kT/h. A barrier to rejoining, a change of spin or the need to line up makes the real rate lower, perhaps by powers of ten. It's the forward rate alone, in the high-pressure limit, so a small molecule at a reactor's pressure can be far slower, and a surface far faster. The rates aren't checked against measurements, and an error of 10 kJ/mol changes one 8-fold at 300 °C. The methods share their entropies, whose error can be tenfold too, and isn't in the spread.", "200 °C": {"log10_of_the_rate_per_s": {"ωB97M-V": -24.3, "PBE0-D3(BJ)": -25.7, "r²SCAN-D4": -25.6, "ωB97M(2)": -25.5, "CCSD(T)": -24.1}, "spread_across_methods_in_powers_of_ten": 1.7, "in_ωB97M-V": {"set_by": "the products' parting", "ΔH_kJ_per_mol": 357, "log10_of_the_prefactor_of_exp(−ΔH/RT)_per_s": 15.1}}, "300 °C": {"log10_of_the_rate_per_s": {"ωB97M-V": -17.4, "PBE0-D3(BJ)": -18.6, "r²SCAN-D4": -18.5, "ωB97M(2)": -18.4, "CCSD(T)": -17.2}, "spread_across_methods_in_powers_of_ten": 1.4, "in_ωB97M-V": {"set_by": "the products' parting", "ΔH_kJ_per_mol": 357, "log10_of_the_prefactor_of_exp(−ΔH/RT)_per_s": 15.2}}, "400 °C": {"log10_of_the_rate_per_s": {"ωB97M-V": -12.6, "PBE0-D3(BJ)": -13.6, "r²SCAN-D4": -13.5, "ωB97M(2)": -13.4, "CCSD(T)": -12.4}, "spread_across_methods_in_powers_of_ten": 1.2, "in_ωB97M-V": {"set_by": "the products' parting", "ΔH_kJ_per_mol": 357, "log10_of_the_prefactor_of_exp(−ΔH/RT)_per_s": 15.2}}}, "species": [{"species": "LaI2", "name": "lanthanum diiodide", "formula": "I2La", "spin": "doublet", "⟨S²⟩_in_ωB97M-V": 0.751, "starts_relaxed": {"by the learned potential": 8, "by DFT, until clearly higher": 4}, "in_PBE0-D3(BJ)": {"bonds_to_the_centre": [{"ligand": "I", "count": 2, "distances_Å": {"La–I": 2.928}, "bond_order": 1.17, "relaxed_force_constant_N_per_m": 118, "ligand's_intrinsic_charge_e": -0.3}], "angles_degrees": {"I–La–I": [117]}, "centre's_charge_e": {"intrinsic": 0.6, "Bader": 1.3}, "centre's_intrinsic_spin_population": 1.03, "dipole_moment_D": 5.31, "highest_filled_level_eV": -4.5, "orbital_gap_eV": 2.18, "zero_point_energy_kJ_per_mol": 2.3, "entropy_at_298_K_J_per_mol_K": 353, "strongest_harmonic_infrared_bands_[cm⁻¹,km/mol]": [[163, 14], [188, 49]], "atoms_Å": "La 0.000 0.000 0.000; I 2.459 -1.492 0.551; I -2.201 -1.451 -1.275"}}, {"species": "LaI", "name": "lanthanum monoiodide", "formula": "ILa", "spin": "singlet", "⟨S²⟩_in_ωB97M-V": 0.465, "spins_tried": ["singlet", "triplet"], "electronic_energies_of_other_low_spins_over_this_one_kJ_per_mol": {"triplet": {"ωB97M-V": 10.0, "PBE0-D3(BJ)": -2.8, "r²SCAN-D4": -4.1, "ωB97M(2)": 8.6}}, "starts_relaxed": {"by the learned potential": 18, "by DFT, until clearly higher": 2}, "in_PBE0-D3(BJ)": {"bonds_to_the_centre": [{"ligand": "I", "count": 1, "distances_Å": {"La–I": 2.903}, "bond_order": 1.27, "relaxed_force_constant_N_per_m": 122, "ligand's_intrinsic_charge_e": -0.26}], "centre's_charge_e": {"intrinsic": 0.26, "Bader": 0.65}, "centre's_intrinsic_spin_population": 0.0, "dipole_moment_D": 4.69, "highest_filled_level_eV": -4.24, "orbital_gap_eV": 2.38, "zero_point_energy_kJ_per_mol": 1.1, "entropy_at_298_K_J_per_mol_K": 276, "strongest_harmonic_infrared_bands_[cm⁻¹,km/mol]": [[176, 21]], "atoms_Å": "La 0.000 0.000 0.000; I -2.865 0.046 -0.462"}}, {"species": "I", "name": "iodine atom", "formula": "I", "smiles": "[I]", "spin": "doublet", "⟨S²⟩_in_ωB97M-V": 0.753}], "notes_on_the_results": {"doubts": ["In ωB97M-V, LaI is a mixture of spins (⟨S²⟩ is 0.46, against 0.00 for a pure singlet), and its energy isn't corrected for that.", "The methods disagree on the spin of LaI: the triplet is lower in PBE0-D3(BJ) and r²SCAN-D4. Every value is for the singlet."]}, "run_times": ["search over shapes, conformers and spins, with the learned potential OrbMol-v2, 2 runs (2 to 3 atoms): 10 to 14 s each on 4 vCPUs (AMD EPYC).", "PBE0-D3(BJ) relaxations and vibrations, in the DFT code, 3 runs (1 to 3 atoms): 6 to 1,871 s each on 4 vCPUs (AMD EPYC).", "single points in four functionals, with PBE0's charges and bond orders, in the DFT code, 4 runs (1 to 3 atoms): 7 to 422 s each on 4 vCPUs (AMD EPYC).", "PBE0 single points without and with spin–orbit coupling, in the DFT code, 3 runs (1 to 3 atoms): 4 to 49 s each on 4 vCPUs (AMD EPYC).", "CCSD(T) in a triple-zeta basis, and MP2 in a quadruple-zeta one, in the DFT code (3 atoms): 179 s on 16 vCPUs (AMD EPYC).", "CCSD(T) in a triple-zeta basis, and MP2 in a quadruple-zeta one, in the DFT code (2 atoms): 22 s on 8 vCPUs (AMD EPYC).", "CCSD(T) in a triple-zeta basis, and MP2 in a quadruple-zeta one, in the DFT code (1 atoms): 5 s on 4 vCPUs (AMD EPYC).", "PBE0-D3(BJ) single points of the two unrelaxed fragments, in the DFT code (2 atoms): 60 s on 4 vCPUs (AMD EPYC)."]}